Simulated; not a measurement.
{"formula": "KPuMo2O8", "space_group": "P-3m1", "property": "orbital make-up of the electronic states", "method": {"name": "r²SCAN+U (U = 1 eV on Pu and 2.7 eV on Mo), with Löwdin's projections of the states", "program": "dft", "known_error": "We haven't tested it with a U on an f shell, and without a U another choice of orbitals often changes a share by 10 to 60% of itself, and typically moves a centre by 0.1 eV, or by 0.3 for an early metal's d and 0.7 for a metal's p."}, "notes": ["The DFT code projects the states on free atoms' orbitals, made orthogonal by Löwdin's method, and our own script averages over energy, so counts and shares are approximate.", "A shell's centre is the mean energy of the middle 80% of its filled states, over all its element's atoms, and its marks are the means around their 10% and 90% points. Its count includes its share of the bonds, so a formally empty shell has one too.", "What a shell has below the lowest energy that is counted, as in the 2s bands of N, O and F, is left out, so its count can be short.", "Energies are from the valence-band top, and states are counted down to −12 eV, or −17 for K 3p. A shell may have gaps between its marks, so its centre is a mean and needn't be a level. Weight in a distant band can pull a mark far out, and the centre too.", "The U lowers the filled states of the shell that it acts on and raises the empty ones, so these figures depend on its size.", "In reality the 5f states of Pu are much changed by spin–orbit coupling and by correlation, which are left out, so their figures are only a rough guide.", "The shares of the highest filled and the lowest empty state are means over any states that are degenerate with them. Those within 0.3 eV can differ, since a flatter band nearby can outweigh that state.", "The rest of the states lies in shells that aren't named, such as most elements' outer s, or in no orbital, as between the atoms. Most metals' empty p shells aren't projected on, so their neighbours' counts and shares take in part of that weight.", "The d shell of Pu is wide enough to take in part of the neighbours' states, so its weight in the filled states can be too high.", "The remaining notes are on the crystal's structure and ground state.", "With spin–orbit coupling a gap in r²SCAN+U is usually too narrow, so it needn't be nearer the real one than the gap without.", "r²SCAN+U can choose the wrong magnetic order, or give one to a crystal that really has none."], "caution": "The crystal's structure or ground state is in some doubt; see the notes after the results.", "structure": {"cell": {"a": 5.964, "c": 7.564}, "sites": [["K", "1a", 0, 0, 0], ["Pu", "1b", 0, 0, 0.5], ["Mo", "2d", "1/3", "2/3", 0.2189], ["O", "2d", "1/3", "2/3", 0.9913], ["O", "6i", 0.1702, 0.8298, 0.2969]], "relaxed_in": "r²SCAN+U (U = 1 eV on Pu and 2.7 eV on Mo)", "starting_structure": "a calculated one from the Open Quantum Materials Database"}, "values": {"filled_shells": {"K 3p": {"electrons_per_atom": 6.0, "centre_eV": -13.67, "lower_mark_eV": -13.7, "upper_mark_eV": -13.6}, "Pu 6d": {"electrons_per_atom": 1.1, "centre_eV": -5.32, "lower_mark_eV": -6.7, "upper_mark_eV": -3.7}, "Pu 5f": {"electrons_per_atom": 5.2, "centre_eV": -0.81, "lower_mark_eV": -3.1, "upper_mark_eV": 0.0}, "Mo 4d": {"electrons_per_atom": 3.4, "centre_eV": -6.11, "lower_mark_eV": -6.7, "upper_mark_eV": -5.5}, "O 2p": {"electrons_per_atom": 4.7, "centre_eV": -4.49, "lower_mark_eV": -6.4, "upper_mark_eV": -3.2}}, "shares_within_0.3_eV_of_the_valence_band_top_percent": {"Pu 5f": 94, "O 2p": 3, "Mo 4d": 2, "the rest": 1}, "shares_within_0.3_eV_of_the_conduction_band_bottom_percent": {"Pu 5f": 40, "Mo 4d": 32, "O 2p": 16, "Pu 6d": 7, "the rest": 5}, "shares_of_the_highest_filled_state_percent": {"Pu 5f": 95, "O 2p": 3, "Mo 4d": 1, "the rest": 1}, "shares_of_the_lowest_empty_state_percent": {"Mo 4d": 55, "O 2p": 23, "Pu 6d": 18, "the rest": 4}, "other_spins_edge_below_the_valence_band_top_eV": 3.01, "other_spins_edge_above_the_conduction_band_bottom_eV": 0.25, "top_and_bottom_have_opposite_spins": false}, "ground_state": {"method": "r²SCAN+U", "program": "dft", "energy_above_hull_meV_per_atom": 46, "magnetic_order": "ferromagnetic", "kind_of_order_is_decided_in_this_method": false}, "notes_on_the_results": {"notes": ["The highest energy at which K 3p holds most of the states is −13.61 eV, and the next band begins 6.60 eV above that.", "The remaining notes are on the crystal's structure and ground state.", "The ground state's moments on plutonium are the spins alone, without the orbital moments that spin–orbit coupling brings. The real moments on plutonium, and their order, may be quite different, or they may vanish.", "The magnetic order is undecided, since the lowest states are too close to rank with confidence.", "The electrons with a U may settle in several states, and this is the lowest that a search found in this cell."]}, "run_times": {"this_property": ["r²SCAN+U single point with density of states (12 atoms, 100 k-points, 968-point k-mesh for the density of states, spin-polarised): 83 s on 16 vCPUs (Intel Xeon)."]}}